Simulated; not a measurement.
{"formula": "Cs3BiV2O8", "space_group": "P-3m1", "property": "Bader charges", "method": {"name": "r²SCAN, with Bader's analysis of the density", "program": "our DFT code", "known_error": "In our tests on over 100 crystals, our DFT code's and VASP's mean charges of an element differed by 0.01 e in the median, and by about 0.3 e at most, in perchlorates, where our DFT code's match a calculation with all the electrons."}, "notes": ["Sites are numbered by element in the order of the structure's list, and are given only where an element's atoms differ by 0.05 e or more.", "A Bader charge is not an oxidation state: in a salt it's usually smaller, and in an alloy it also counts how the atoms share the space.", "Our own script averages the atoms' charges, and gives any maximum of the density on a bond between two like atoms of a non-metal or metalloid to those atoms.", "The values leave out spin–orbit coupling.", "The remaining notes are on the crystal's structure and ground state.", "With spin–orbit coupling a gap in r²SCAN is usually too narrow, so it needn't be nearer the real one than the gap without."], "values": {"mean_charges_e": {"Cs": 0.87, "Bi": 2.09, "V": 2.22, "O": -1.14}, "charges_of_unlike_sites_e": {"O1": -1.04, "O2": -1.18}, "mean_basin_volumes_Å3": {"Cs": 34.2, "Bi": 17.5, "V": 7.5, "O": 17.5}}, "structure": {"cell": {"a": 6.184, "c": 8.299}, "sites": [["Cs", "1a", 0, 0, 0], ["Cs", "2d", "1/3", "2/3", 0.2815], ["Bi", "1b", 0, 0, 0.5], ["V", "2d", "1/3", "2/3", 0.7301], ["O", "2d", "1/3", "2/3", 0.9293], ["O", "6i", 0.1794, 0.8206, 0.6634]], "relaxed_in": "r²SCAN", "starting_structure": "a calculated one from the Alexandria database"}, "ground_state": {"method": "r²SCAN", "program": "our DFT code", "energy_above_hull_meV_per_atom": 0, "magnetic_order": "none"}, "notes_on_the_results": {"notes": ["The remaining notes are on the crystal's structure and ground state.", "Without spin–orbit coupling, a wide gap in r²SCAN of an oxide of Bi is typically within about 10% of the measured edge of absorption."]}, "run_times": {"this_property": ["Our DFT code, r²SCAN single point with Bader charges (14 atoms, 144 k-points): 19 s on 4 vCPUs (Intel Xeon)."]}}